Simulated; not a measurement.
{"title": "Diffusion of Ru through OsAl, by Al vacancies", "series": ["Guests in OsAl, on the Al site", "Ru in intermetallic compounds, on a host atom's site"], "method": "Plane-wave PAW DFT in our DFT code, in a neutral periodic cell of the ideal crystal, of fixed size, at 0 K, with no zero-point energy or spin–orbit coupling. The learned potentials PET-MAD-S 1.6 and PET-OMat-S 1.0 proposed starting structures, and give none of the values. r²SCAN relaxed them with quicker settings: a 2×2×2 k-mesh, a smearing of 0.2 eV, coarser grids, larger cores for a host's late metals, and plane waves that fade out around 390 eV. r²SCAN's energies are single points at those structures, on a 5×5×5 mesh (interpolated from a coarser one) with that cutoff at 570 eV and a search for lower electronic and magnetic states, and are extrapolated from a smearing of 0.1 eV to none. PBEsol, RPBE and optB86b-vdW gave single points on the coarse mesh, with spin only where r²SCAN has moments and with those structures stretched to each one's own lattice, and take r²SCAN's correction for the mesh.", "search": "As the barrier was high, each potential led a search of its own. In the one that is kept, the potential found 15 forms and tried 82 paths between them. Over both, r²SCAN made 42 relaxations, screened the saddles that could matter by single points, and made 17 climbing-image elastic bands, from bent starts. No saddle's vibrations were calculated. The search allows one vacancy, within 5.4 Å of the guest, and at most one host atom on a wrong site, so it leaves out clusters of vacancies. This is diffusion through the perfect lattice, while in a real film grain boundaries are often much faster.", "definitions": "The migration barrier is the highest saddle of the lowest path found on which the guest can travel without end, over the defect's lowest form. The pair has to travel as a whole, so the vacancy must also get round the guest, or leave it and come back. A binding energy is positive where the two attract. The activation energies are the highest saddle over the lone guest on its site, with and without the cost of making the vacancy, and hold at low temperature while few guests are paired. But where a vacancy costs less than the binding energy, most guests on these sites are paired in equilibrium, so the one with equilibrium vacancies counts from the pair, and equals the migration barrier. Clusters aren't allowed for. A guest that prefers another sort of site has to pay that difference too. A removed host atom goes to a reservoir at either of two limits. Each is where the host meets that pure element (hexagonal close-packed Os; face-centred cubic Al) or, if that comes first, where the other element's vacancies cost nothing. Each method has its own limits, which are named as in r²SCAN. These are outer bounds, which ignore antisites, the host's other compounds and any that the guest would form. A relaxation volume is by how much the defect would swell a free crystal, and directions are on the conventional cell's three axes.", "known_errors": "Against measurements, the main method's activation energies with equilibrium vacancies, taken at a pure element's chemical potential or midway between the two and not at these records' narrower limits, were 51% off on average (2.25 eV, and at worst 101% too high, for Mo in MoSi₂) for 10 cases in TiC, ZrC, NbC, NiAl, MoSi₂, TiSi₂, CoSi₂ and TiN, and 9 were too high. That misses our mark for the values. The other functionals erred alike. The cell's size and the search's limits explain a part. The rest, which wasn't tested, is probably that real samples are off stoichiometry, and diffuse by clusters of defects or along boundaries. So diffusion in a real film may be many decades faster. The barrier wasn't checked apart from the other terms. In tests, a final mesh 1.6 times as dense moved 9 barriers by 0.01 eV on average (0.4% of their size, and 0.03 eV at most), and 21 vacancies' formation energies by 0.03 eV on average (1.4% of their size, and 0.13 eV at most). Cells of twice the size moved 14 barriers by 0.09 eV on average (3.0% of their size, and 0.39 eV at most), and 12 vacancies' formation energies by 0.07 eV on average (2.3% of their size, and 0.29 eV at most). VASP in our DFT code's place moved 7 barriers by 0.01 eV on average (0.3% of their size, and 0.02 eV at most), and 4 vacancies' formation energies by 0.01 eV on average (0.3% of their size, and 0.02 eV at most). The search can miss a lower path or form. Of 53 routes that a test searched again, twice as hard and with other potentials, 4 ended with a saddle or a resting form over 0.1 eV lower, and 2 with one that much higher, by up to 23% of the barrier. Binding energies are less sure in proportion. The denser mesh moved 7 of them by 0.03 eV on average (9% of their size, and 0.06 eV at most), and the larger cells moved 10 by 0.04 eV (10%, and 0.14 eV at most).", "doubts": ["Some of these results are doubtful; see the notes after them."], "host": {"name": "OsAl", "structure": "CsCl type", "space_group": "Pm-3m (221)", "r²SCAN lattice constants, Å": [2.998, 2.998, 2.998], "r²SCAN bulk modulus, GPa": 253, "supercell": "108 sites, at least 12.72 Å from their images", "formation energy, eV per atom": {"r²SCAN": -0.44, "PBEsol": -0.35, "RPBE": -0.36, "optB86b-vdW": -0.37}, "r²SCAN mean Bader charges, e": {"Os": -2.29, "Al": 2.29}, "r²SCAN chemical potentials, in eV from the pure elements'": {"Os-rich": {"Os": 0.0, "Al": -0.89}, "Al-rich": {"Os": -0.89, "Al": 0.0}}}, "values": {"migration barrier, eV": {"r²SCAN": 4.49, "PBEsol": 4.63, "RPBE": 4.22, "optB86b-vdW": 4.34}, "vacancy's formation energy, eV": {"against pure Al": {"r²SCAN": 3.09, "PBEsol": 3.01, "RPBE": 2.78, "optB86b-vdW": 2.98}, "Os-rich": {"r²SCAN": 2.2, "PBEsol": 2.31, "RPBE": 2.06, "optB86b-vdW": 2.25}, "Al-rich": {"r²SCAN": 3.09, "PBEsol": 3.01, "RPBE": 2.78, "optB86b-vdW": 2.98}}, "activation energy with equilibrium vacancies, eV": {"Os-rich": {"r²SCAN": 6.13, "PBEsol": 5.99, "RPBE": 5.48, "optB86b-vdW": 5.66}, "Al-rich": {"r²SCAN": 7.01, "PBEsol": 6.7, "RPBE": 6.2, "optB86b-vdW": 6.4}}, "the lone vacancy": "It rebuilds itself, which gains 1.41 eV in r²SCAN with the quicker settings. Empty or shared site: Os. An atom of Os stands on a site of Al.", "binding energy of the lowest pair, eV": {"r²SCAN": 0.56, "PBEsol": 0.94, "RPBE": 0.8, "optB86b-vdW": 0.93}, "activation energy at a fixed concentration of vacancies, eV": {"r²SCAN": 3.93, "PBEsol": 3.68, "RPBE": 3.42, "optB86b-vdW": 3.41}, "the path's highest hop that moves the guest": {"in which": "the guest moves 2.4 Å", "its top over the lowest pair, eV": {"r²SCAN": 2.11, "PBEsol": 2.13, "RPBE": 1.92, "optB86b-vdW": 2.0}}, "directions": "That barrier is for travel in all three dimensions.", "agreement": "r²SCAN, PBEsol, RPBE and optB86b-vdW put the migration barrier from 4.22 to 4.63 eV, a spread of 9% of r²SCAN's value."}, "rates": {"about": "Each is log₁₀ of a rate in s⁻¹, as ν exp(−E/kT) with that functional's energy. ν is 7.2 THz, the frequency in a sine-shaped well of the limiting hop's r²SCAN height, length and mass. That leaves out the entropy and the number of equivalent hops, which can add two or more decades, and an error of 0.1 eV is 0.75 decades at 400 °C.", "one pair's passages over the highest saddle": {"100 °C": {"r²SCAN": -47.8, "PBEsol": -49.7, "RPBE": -44.1, "optB86b-vdW": -45.8}, "400 °C": {"r²SCAN": -20.8, "PBEsol": -21.8, "RPBE": -18.7, "optB86b-vdW": -19.7}, "800 °C": {"r²SCAN": -8.2, "PBEsol": -8.9, "RPBE": -6.9, "optB86b-vdW": -7.5}}}, "the lowest form, in r²SCAN": {"form": "The guest is on a site of Al, 0.29 Å from its centre. Empty or shared site: Os (2.3 Å from the guest). An atom of Os (2.6 Å from the guest) stands on a site of Al.", "guest's nearest atoms' distances, Å": {"Os": [2.55, 2.57, 2.57, 2.61, 2.65, 2.7, 2.7, 2.74], "Al": [2.84, 2.84, 3.19, 3.2, 3.21]}, "guest's Bader charge, e": 0.03, "guest's Bader volume, Å³": 14.7, "guest's moment, μB": 0.45, "relaxation volume, Å³": -1.0, "atoms around the guest (x y z from it, Å)": "Os 1.33 1.70 -1.34; Os 1.37 -1.32 1.72; Os -1.72 -1.32 -1.38; Os 0.00 -2.61 0.00; Os -1.63 -1.31 1.63; Os 1.34 1.66 1.65; Os -1.65 1.66 -1.34; Os -1.58 1.60 1.58; Al -0.14 0.17 -2.83; Al 2.83 0.18 0.14; Al -0.16 0.19 3.18; Al -3.19 0.20 0.15; Al -0.16 3.20 0.15"}, "the highest saddle, in r²SCAN": {"on a hop in which": "an atom of Al moves 3.07 Å", "that atom's nearest atoms' distances, Å": {"Os": [2.36, 2.36, 2.36, 2.36]}, "guest's nearest atoms' distances, Å": {"Os": [2.56, 2.56, 2.62, 2.62, 2.64, 2.64, 2.65, 2.65], "Al": [2.97, 3.0, 3.06, 3.06, 3.08, 3.28]}, "guest's Bader charge, e": 0.2, "guest's Bader volume, Å³": 13.3, "guest's moment, μB": 1.39, "relaxation volume, Å³": 3.4, "atoms around the guest (x y z from it, Å)": "Os 1.47 -1.52 1.44; Os -1.47 -1.52 1.44; Os -1.70 -1.28 -1.54; Os 1.70 -1.28 -1.54; Os -1.52 1.57 -1.47; Os 1.52 1.57 -1.47; Os -1.48 1.58 1.53; Os 1.48 1.58 1.53; Al 0.00 0.13 -2.97; Al 0.00 0.02 3.00; Al -3.06 0.12 0.10; Al 3.06 0.12 0.10; Al 0.00 3.08 0.01; Al 0.00 -2.91 -1.50"}, "path": {"about": "Energies here are r²SCAN's with the quicker settings, over form A, which is the lowest with the final ones. These hops can be repeated without end, and each round advances the guest by 2.12 Å along [0 1 1] on average.", "forms": {"A": {"energy, eV": 0.0, "form": "The guest is on a site of Al, 0.29 Å from its centre. Empty or shared site: Os (2.3 Å from the guest). An atom of Os (2.6 Å from the guest) stands on a site of Al."}, "B": {"energy, eV": 1.84, "form": "The guest is on a site of Al, 0.13 Å from its centre. Empty site: Al (2.9 Å from the guest)."}, "C": {"energy, eV": 1.93, "form": "The guest is on a site of Al, 0.05 Å from its centre. Empty site: Al (4.2 Å from the guest)."}, "D": {"energy, eV": 0.51, "form": "The guest is on a site of Al, 0.15 Å from its centre. Empty or shared site: Os (2.4 Å from the guest). An atom of Os (3.9 Å from the guest) stands on a site of Al."}, "E": {"energy, eV": 1.62, "form": "The guest is on a site of Os, 0.07 Å from its centre. Empty or shared site: Al (2.5 Å from the guest). An atom of Os (2.6 Å from the guest) stands on a site of Al."}, "F": {"energy, eV": 1.32, "form": "The guest is on a site of Os, 0.05 Å from its centre. Empty or shared site: Al (2.6 Å from the guest). An atom of Os (2.5 Å from the guest) stands on a site of Al."}}, "hops": [{"from": "A", "to": "B", "in which": "an atom of Os moves 2.25 Å", "top, eV": 2.9}, {"from": "B", "to": "C", "in which": "an atom of Al moves 3.07 Å", "top, eV": 4.53}, {"from": "C", "to": "D", "in which": "an atom of Os moves 2.24 Å", "top, eV": 2.54}, {"from": "D", "to": "E", "in which": "the guest moves 2.4 Å", "top, eV": 2.14}, {"from": "E", "to": "F", "in which": "an atom of Al moves 3.03 Å", "top, eV": 4.12}, {"from": "F", "to": "E", "in which": "an atom of Al moves 3.03 Å", "top, eV": 4.12}, {"from": "E", "to": "D", "in which": "the guest moves 2.4 Å", "top, eV": 2.14}, {"from": "D", "to": "C", "in which": "an atom of Os moves 2.24 Å", "top, eV": 2.54}, {"from": "C", "to": "B", "in which": "an atom of Al moves 3.07 Å", "top, eV": 4.53}, {"from": "B", "to": "A", "in which": "an atom of Os moves 2.25 Å", "top, eV": 2.9}]}, "notes_on_the_results": {"doubts": ["A host atom's hop limits the path, and atoms can take wrong sites well under its top. Cycles with two host atoms on wrong sites weren't tried, so the barrier is an upper bound."]}, "run_times": ["r²SCAN relaxation of the perfect supercell, in our DFT code (108 atoms): 31 s on 16 vCPUs (AMD EPYC).", "r²SCAN single points at the full cutoff, on the fine mesh with a search for lower electronic states, and on the coarse mesh, in our DFT code, 7 runs (107 to 108 atoms): 34 to 67 s each on one H100.", "single points in PBEsol, RPBE, optB86b-vdW, in our DFT code, 4 runs (107 to 108 atoms): 12 to 66 s each on one H100.", "relaxations of a reference crystal or molecule in each functional, in our DFT code, 8 runs (1 to 2 atoms): 6 to 20 s each on 8 vCPUs (AMD EPYC).", "a search for forms and paths with the learned potential PET-MAD-S 1.6, which only proposes structures (107 atoms): 1,302 s on 8 vCPUs (AMD EPYC).", "a stretch of the search for the lowest path, which is many r²SCAN relaxations and elastic bands, in our DFT code, 2 runs (107 atoms): 347 to 367 s each on one H100.", "a search for forms and paths with the learned potential PET-OMat-S 1.0, which only proposes structures (107 atoms): 899 s on 8 vCPUs (AMD EPYC).", "a search for single sites' forms with the learned potential PET-MAD-S 1.6, which only proposes structures, 2 runs (107 to 108 atoms): 83 to 162 s each on 4 vCPUs (AMD EPYC, Intel Xeon).", "r²SCAN relaxations of one site, in our DFT code, 2 runs (107 to 108 atoms): 82 to 188 s each on 8 vCPUs (AMD EPYC, AMD EPYC 9755)."]}